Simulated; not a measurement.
{"formula": "Mg5Au6Al", "space_group": "Immm", "property": "Bader charges", "method": {"name": "r²SCAN, with Bader's analysis of the density", "program": "our DFT code", "known_error": "In our tests on over 100 crystals, our DFT code's and VASP's mean charges of an element differed by 0.01 e in the median, and by about 0.3 e at most, in perchlorates, where our DFT code's match a calculation with all the electrons."}, "notes": ["Sites are numbered by element in the order of the structure's list, and are given only where an element's atoms differ by 0.05 e or more.", "A Bader charge is not an oxidation state: in a salt it's usually smaller, and in an alloy it also counts how the atoms share the space.", "Our own script averages the atoms' charges, and gives any maximum of the density on a bond between two like atoms of a non-metal or metalloid to those atoms.", "Electrons between the atoms, as in an electride, count as an atom's unless the density has a maximum there.", "The values leave out spin–orbit coupling."], "values": {"mean_charges_e": {"Mg": 1.62, "Au": -1.65, "Al": 1.78}, "charges_of_unlike_sites_e": {"Au1": -1.56, "Au2": -1.69}, "mean_basin_volumes_Å3": {"Mg": 5.7, "Au": 28.5, "Al": 7.5}}, "structure": {"cell": {"a": 4.567, "b": 6.611, "c": 13.706}, "sites": [["Mg", "2a", 0, 0, 0], ["Mg", "4i", 0, 0, 0.3256], ["Mg", "4j", 0.5, 0, 0.1645], ["Au", "4h", 0, 0.2331, 0.5], ["Au", "8l", 0, 0.2597, 0.1601], ["Al", "2d", 0.5, 0, 0.5]], "relaxed_in": "r²SCAN", "starting_structure": "a calculated one from the Alexandria database"}, "ground_state": {"method": "r²SCAN", "program": "our DFT code", "energy_above_hull_meV_per_atom": 6, "magnetic_order": "none"}, "run_times": {"this_property": ["Our DFT code, r²SCAN single point with Bader charges (12 atoms, 432 k-points): 14 s on 16 vCPUs (AMD EPYC)."]}}